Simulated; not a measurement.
{"fragment": "Ni(Me-amd)2", "formula": "NiC8H18N4", "covered_by": "I*, 6 in the cell, or 3.9 a nm²", "abbreviations": {"Me-amd": "N,N'-dimethylacetamidinate, C4H9N2"}, "face": "NiSi(111)", "about": "Part of a network of reactions for the thermal atomic layer deposition of NiSi on itself. The slab was cut from the crystal at rev-vdW-DF2's lattice (a = 5.156, b = 3.364, c = 5.600 Å), and is 8.2 Å thick, with its lowest 57% of atoms held and Ni and Si outermost. In rev-vdW-DF2 it had the lowest surface energy, by only 1 to 3%, of 39 endings of 9 low-index faces that aren't polar, each in its smallest cell, at chemical potentials midway between those of the film's equilibria with its two neighbouring solids. In rev-vdW-DF2's tests of this slab with Cl, CO and an adatom, a finer k-mesh than the energies' moved an energy of adsorption by up to 0.01 eV (0.8%), a wider cell (where the site was the same) by 0.009 eV (0.7%), and more held layers by 0.03 eV (2.3%), where the percentages are of those energies' mean size.", "method": "Plane-wave PAW DFT in our DFT code. rev-vdW-DF2 made the structures and vibrations, from starts that learned potentials proposed, and r²SCAN+rVV10, optB88-vdW and RPBE are single points on those structures. optB88-vdW is close kin to rev-vdW-DF2, so their agreement shows little. RPBE has no dispersion, so it binds large fragments too weakly, to the slab and to each other. A star marks what is adsorbed. Energies are electronic, with no zero-point energy unless they say so. PET-MAD ran with D3 dispersion. The slab is Ni56Si64, with its lowest 68 atoms held, in a cell of 1.54 nm² by 27.5 Å, with a dipole correction. Its k-mesh is 2×2 shifted for structures and 3×3 shifted for energies, which are extrapolated from a Gaussian smearing of 0.2 eV. Each energy had a search for lower electronic states. rev-vdW-DF2's also tested for a magnet, and the other methods have spin only where it found one. In a bond or a structure the slab's atoms are marked (s) and the layer's (l), and z is from the slab's highest atom under the layer alone. Atoms count as bonded within 1.22 times the sum of their covalent radii plus 0.1 Å, and hollows of different stacking aren't told apart. Wavenumbers are with the slab held still, so by the reduced mass the stretch of a bond to one of its atoms is too low, by up to about half where that atom is much the lighter. The layer is held still too, so the stretch of a heavy atom's bond to one of its light atoms can be several times too low. The layer's copies are spectators, and whatever the equation names is added to them. Every structure has that same count, which stay whole on the slab but are arranged anew, and its energy is taken against the layer alone, as its own search arranged it, which needn't be the lowest way. What is added can squeeze the spectators into the rest of a small cell, which can cost more than on a wide face at this coverage. Only a metal atom that is added, bare or in a complex, may bond to spectators, and not if one of its ligands is their like. Any other bond to one counts as another species, and so as another step. Whether such a layer would form, or last at a process's temperature, isn't tested here.", "the_layer_alone_in_rev-vdW-DF2": {"copies_by_their_bonds": {"I to 1 Si": 4, "I to 1 Ni and 1 Si": 2}}, "known_errors": ["Against 9 binding energies of H, O and small molecules on Ru, Rh and Ir, derived from measurements, the mean absolute error was 0.33 eV (29% of the mean size) in rev-vdW-DF2, 0.49 (43%) in r²SCAN+rVV10, 0.33 (29%) in optB88-vdW and 0.29 (25%) in RPBE. In rev-vdW-DF2, all of them were too strong. RPBE's error is mostly that of NH₃ and two alkanes, which it binds too weakly or not at all. In rev-vdW-DF2, 7 differences between them of over 0.2 eV (0.61 on average) were 25% off, and 100% had the right sign. So rev-vdW-DF2 missed our pass mark (0.2 eV and 25%, with differences under 50% off and 85% right in sign). Trends between faces are barely tested. No measured case had a halogen, a precursor or a large ligand, or was on Mo or a compound.", "In all 26 whole reactions that were checked against tabulated enthalpies (of metal halides, carbonyls and RuO₄), all four methods put the way from the gaseous precursor to the film too far uphill, by a mean 1.6 to 1.9 eV a molecule (47% to 57% of the mean size). Their spread doesn't show this error, and how it's shared among the steps is unknown.", "That check is of clean faces. Among spectators only two values were checked, water's binding among O on Ru and CO's barrier to burning among O on Rh (with 0.44 of a layer, against the measured 0.5), and the mean absolute error was 0.18 eV (20% of the mean size) in rev-vdW-DF2, 0.33 (37%) in r²SCAN+rVV10, 0.18 (21%) in optB88-vdW and 0.27 (30%) in RPBE. These are too few for a pass.", "A lower arrangement may exist. A fragment that is no step's reactant has seldom had such a start.", "Of 161 random states and tops on covered faces, a search twice as long from another seed found one lower by over 0.1 eV for 29 (18%), by 1.12 eV at most, and only a higher one for 25. It found one for 1 of the 2 that had none.", "In 14 random cases with no spin in the narrower cells, VASP's r²SCAN+rVV10 gave the saddles' heights over their two ends within 0.008 eV of this program's on average (1.0% of their mean size), and 0.04 eV at worst."], "search": "The learned potential PET-MAD relaxed 56 starts, and then 48 changes to the lowest. The starts brought the free molecule down onto the layer or into a hole in it, or took its poses from the clean face, so a lower form may lie behind a barrier. Some were set aside, as it broke up (8 starts). Another learned potential relaxed the lowest again. DFT relaxed 4 of the proposed structures.", "reaction": "Ni(Me-amd)2(g) → Ni(Me-amd)2*", "its_energy_eV": {"covered": {"rev-vdW-DF2": -3.63, "r²SCAN+rVV10": -3.96, "optB88-vdW": -3.79, "RPBE": -0.22, "range": "3.74 eV, 129% of their mean size (0.33 eV without RPBE)", "signs": "agree"}, "clean": {"rev-vdW-DF2": -4.87, "r²SCAN+rVV10": -5.34, "optB88-vdW": -4.96, "RPBE": -2.36}}, "rise_from_the_clean_face_eV": {"rev-vdW-DF2": 1.24, "r²SCAN+rVV10": 1.37, "optB88-vdW": 1.17, "RPBE": 2.13, "range": "0.96 eV, 65% of their mean size (0.20 eV without RPBE)", "signs": "agree"}, "entrance": "PET-MAD pressed the molecule through the layer onto the slab and lifted it off in several ways, and DFT relaxed only the highest point of the lowest one or two, with the height of its centre held and springs that keep its bonds from stretching far, which can raise it. A point whose layer then moved by over 0.8 Å is passed over, so the easiest way in may be lower. It lay 3.0 Å from the slab, and at -0.60 eV against the free molecule in rev-vdW-DF2. So no clear barrier over the gas was seen, but the potential may hide one further in. The layer moved by up to 0.6 Å in that relaxation, so a point further in may lie higher.", "in_rev-vdW-DF2": {"bonded": "Ni to 2 Ni and 3 Si; N to 1 Ni; N to 1 Si (×2)", "bonded_on_the_clean_face": "Ni to 3 Si; N to 1 Si (×2)", "bonds_to_the_slab_Å": {"Ni1–Si(s)": [2.17, 2.23, 2.39], "Ni1–Ni(s)": [2.51, 2.62], "N6–Ni(s)": [2.04], "N12–Si(s)": [1.84], "N21–Si(s)": [1.85]}, "own_bonds_Å": {"C2–N6": 1.45, "N6–C7": 1.31, "C7–C8": 1.5, "Ni1–N12": 2.3, "C7–N12": 1.39, "N12–C13": 1.47, "C17–N21": 1.47, "N21–C22": 1.36, "C22–C23": 1.5, "Ni1–N27": 1.91, "C22–N27": 1.31, "N27–C28": 1.46}, "bader_charge_e": -1.37, "bader_charges_e": {"Ni1": -0.11, "C2": 0.33, "N6": -1.14, "C7": 1.0, "C8": 0.02, "N12": -1.38, "C13": 0.31, "C17": 0.31, "N21": -1.4, "C22": 1.02, "C23": 0.01, "N27": -1.13, "C28": 0.32}, "work_function_eV": {"the_layer_alone": 4.93, "with_it": 3.84}, "to_the_nearest_spectators_Å": ["H5–I(l) 2.81", "H29–I(l) 2.94", "H19–I(l) 3.03"], "structure_Å": "Ni1 0.00 0.00 0.88; C2 1.14 -3.21 2.78; H3 1.93 -3.97 2.63; H4 1.04 -3.00 3.85; H5 0.20 -3.65 2.42; N6 1.42 -2.03 1.99; C7 2.02 -1.00 2.52; C8 2.60 -0.98 3.91; H9 1.94 -0.44 4.61; H10 3.57 -0.46 3.90; H11 2.77 -1.99 4.28; N12 2.12 0.15 1.75; C13 2.67 1.37 2.35; H14 3.77 1.32 2.46; H15 2.43 2.22 1.70; H16 2.22 1.56 3.33; C17 -2.53 -2.96 2.73; H18 -2.25 -3.82 2.11; H19 -3.63 -2.95 2.83; H20 -2.08 -3.12 3.73; N21 -2.00 -1.74 2.12; C22 -1.82 -0.64 2.90; C23 -2.54 -0.50 4.21; H24 -1.83 -0.58 5.06; H25 -3.01 0.49 4.27; H26 -3.32 -1.26 4.34; N27 -1.01 0.30 2.47; C28 -0.90 1.56 3.20; H29 -0.13 2.18 2.72; H30 -1.84 2.14 3.17; H31 -0.61 1.40 4.25; Ni(s) 0.54 0.01 -1.68; Si(s) -0.62 1.60 -0.45; Si(s) -1.46 -1.60 0.36; Ni(s) 0.97 -2.14 0.01; Si(s) 2.19 -0.17 -0.07; I(l) -0.56 -6.33 2.13; I(l) 0.68 4.98 2.30; I(l) -5.57 -0.86 1.80"}, "doubts": ["Some of these results are doubtful; see the notes after them."], "notes_on_the_results": {"doubts": ["Ni(Me-amd)2*, with the layer, moves an atom of the slab by about 0.93 Å, so it doesn't simply lie on the face as that was cut.", "In rev-vdW-DF2 2 of 4 starts of Ni(Me-amd)2* didn't stay as they were. The lowest of those became Ni(Me-amd)* + Me-amd*, 1.10 eV below the given state, which may be short-lived.", "On PET-MAD 8 of 56 starts of Ni(Me-amd)2* broke up, so it may split where it reaches the slab, as most of those starts put it in a ready hole in the layer. Its state is only the lowest that stayed whole."]}, "run_times": ["a search for a fragment's layers with the learned potential PET-MAD (136 atoms): 3,030 s on 16 vCPUs (AMD EPYC).", "anneals by molecular dynamics, and relaxations with a learned potential, and not DFT (126 atoms): 107 s on one shared H100.", "relaxations with a learned potential, and not DFT, 2 runs (126 to 157 atoms): 1 s each on one shared H100.", "rev-vdW-DF2 relaxation of a slab in our DFT code, 9 runs (126 to 157 atoms): 106 to 1,730 s each on 16 vCPUs (AMD EPYC, Intel Xeon).", "rev-vdW-DF2 single point on a slab in our DFT code, with a search for lower electronic states, 6 runs (126 to 157 atoms): 57 to 1,568 s each on 16 vCPUs (AMD EPYC, Intel Xeon).", "a search for a fragment's poses with the learned potential PET-MAD (151 atoms): 2,340 s on 16 vCPUs (Intel Xeon).", "a search for a fragment's poses among spectators with the learned potential PET-MAD (157 atoms): 2,631 s on 16 vCPUs (AMD EPYC).", "r²SCAN+rVV10 single point on a slab in our DFT code, with a search for lower electronic states, 3 runs (126 to 157 atoms): 276 to 655 s each on 16 vCPUs (AMD EPYC, Intel Xeon).", "optB88-vdW single point on a slab in our DFT code, with a search for lower electronic states, 3 runs (126 to 157 atoms): 107 to 195 s each on 16 vCPUs (AMD EPYC, Intel Xeon).", "RPBE single point on a slab in our DFT code, with a search for lower electronic states, 3 runs (126 to 157 atoms): 102 to 212 s each on 16 vCPUs (Intel Xeon).", "rev-vdW-DF2 force constants of an adsorbate by finite differences in our DFT code, 6 runs (157 atoms): 997 to 2,695 s each on 16 vCPUs (AMD EPYC, Intel Xeon).", "rev-vdW-DF2 relaxation with a molecule's height held in our DFT code, with the learned potential PET-MAD choosing the steps, 2 runs (157 atoms): 1,172 to 1,442 s each on 16 vCPUs (AMD EPYC, Intel Xeon).", "rev-vdW-DF2 single point on a slab in our DFT code, with a search for lower electronic states (157 atoms): 1,273 s on 32 vCPUs (Intel Xeon).", "r²SCAN+rVV10 single point on a slab in our DFT code, with a search for lower electronic states (157 atoms): 451 s on 32 vCPUs (AMD EPYC).", "optB88-vdW single point on a slab in our DFT code, with a search for lower electronic states (157 atoms): 344 s on 32 vCPUs (AMD EPYC).", "RPBE single point on a slab in our DFT code, with a search for lower electronic states (157 atoms): 383 s on 32 vCPUs (AMD EPYC)."]}